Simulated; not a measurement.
{"formula": "TlCuSe2", "space_group": "I-42d", "property": "relaxed structure and ground state", "method": {"name": "r²SCAN-L", "program": "VASP 6.6.1", "in_general": "The crystal is relaxed with density functional theory in VASP, a plane-wave PAW code, using r²SCAN-L, a meta-GGA functional that takes the density's Laplacian in place of the orbitals' kinetic energy, with spin. DFT starts from a learned potential's guess (PET-MAD or PET-OMat) where that lies near the starting structure, and from the starting structure too where the guess goes far. A few collinear magnetic orders are tried wherever a moment survives, and the relaxation keeps the starting symmetry unless such an order lowers it. All this is at 0 K, for perfectly ordered crystals, without zero-point energy, spin–orbit coupling, a Hubbard U or long-range dispersion forces. VASP gives the energies, forces and stresses, and our own optimiser moves the atoms and the cell, with the stress corrected for the finite cutoff. With moments it converges badly in VASP at these settings. In our tests on 16 small magnets a tenth of its runs failed, and only four crystals had a result after four or more hours on 16 CPUs. Four elements that it doesn't take here converged in it to energies that seem too low by over 0.1 eV per atom, and a compound could do the same.", "caveats": ["In our tests this functional took one or more elements, which it isn't run on, to energies that seem too low by over 0.1 eV per atom. A compound could do the same."]}, "structure": {"cell": {"a": 5.93, "c": 11.935}, "sites": [["Tl", "4a", 0, 0, 0], ["Cu", "4b", 0, 0, 0.5], ["Se", "8d", 0.2982, 0.25, 0.125]], "relaxed_in": "r²SCAN-L", "starting_structure": "a measured one from the Crystallography Open Database", "before_relaxation": {"space_group": "I-42d", "cell": {"a": 5.844, "c": 11.623}, "sites": [["Tl", "4a", 0, 0, 0], ["Cu", "4b", 0, 0, 0.5], ["Se", "8d", 0.27, 0.25, 0.125]]}}, "values": {"volume_Å3_per_atom": 26.23, "density_g_per_cm3": 6.74, "formation_energy_eV_per_atom": -0.269, "band_gap_eV": 0.0, "magnetic_order": "none"}, "measured": ["Measured at an unlisted temperature: a = 5.844 Å and c = 11.623 Å (Hahn et al., Zeitschrift für anorganische und allgemeine Chemie 271, 153, 1953; COD 1542209). The relaxed volume is 5.7% larger. In the measured cell, the relaxed fractional coordinates put every atom within 0.17 Å of its measured place. One Tl atom's 4 nearest Se in the measured crystal lie at a mean of 2.60 Å, and in the relaxed one the same atoms lie at a mean of 2.75 Å. Either the calculation or the measurement may be at fault, since published coordinates are often much less sure than the cell."], "notes_on_the_results": {"notes": ["Relaxed TlCuSe₂: space group I-42d, 8 atoms in the primitive cell, 26.23 Å³ per atom, 6.74 g/cm³", "Neighbours: Tl has 4 Se at 2.75 Å [TlSe₄ tetrahedron, angles 107 to 114°]. Cu has 4 Se at 2.42 Å [CuSe₄ tetrahedron, angles 104 to 112°]. Se has 2 Cu at 2.42 Å (121° apart) and 2 Tl at 2.75 Å.", "DFT ends in this structure both from the starting structure and from a learned potential's guess.", "Formation energy: −0.269 eV per atom, from hcp Tl (space group P6_3/mmc), fcc Cu (space group Fm-3m) and trigonal Se (space group P3_121).", "Magnetism: no moments. No lower state came from starting with parallel spins.", "Band gap (r²SCAN-L): none, or under 0.05 eV, as the valence and conduction bands touch or nearly do. The density of states at the Fermi level, averaged over about 0.1 eV, is 0.06 per eV per atom."]}, "run_times": {"this_calculation": ["VASP, r²SCAN-L single point, 5 runs (8 atoms): from 2.2 min (32 k-points, spin-polarised, light settings) to 15 min (245 k-points) on 4 vCPUs (AMD EPYC), summing to 25 min.", "The learned potential PET-OMat, finite-difference Hessian to precondition DFT's relaxation, 2 runs (8 atoms): 7 to 8 s each on 4 vCPUs (Intel Xeon).", "VASP, r²SCAN-L relaxation (8 atoms, 5×5×5 k-mesh, 3 steps): 9.0 min on 16 vCPUs (AMD EPYC).", "VASP, r²SCAN-L relaxation (8 atoms, 36 k-points, 5 steps): 20 min on 4 vCPUs (AMD EPYC).", "VASP, r²SCAN-L single point with band energies (8 atoms, 200 k-points, bands at 282 k-points): 7.1 min on 16 vCPUs (Intel Xeon).", "Together these used 7.3 vCPU-hours."]}}